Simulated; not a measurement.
{"formula": "C18H32CdN6O6S2", "space_group": "P-1", "property": "relaxed structure and formation energy", "method": {"name": "r²SCAN+rVV10", "program": "dft", "known_error": "On molecular and organic crystals with hydrogen in our tests, none with a Hubbard U, it put 14 formation energies 0.1 eV per atom below their measured enthalpies, and made volumes 5% too small, on average. Its competing phases and elements may have used any of our builds. Put on one zero, their energies agreed within 0.13 meV per atom in nine of ten, but about one magnetic run in fifty ended in another state."}, "notes": ["The hull is built from a list of measured and predicted phases of these elements, in the same method. Most of those were relaxed by a learned potential and then loosely by DFT, which in a few left the potential's cell as it was.", "The formation energy leaves out zero-point energy, which matters with so much hydrogen, and in our tests those of compounds rich in N–H bonds lay 0.06 to 0.19 eV per atom below their measured enthalpies.", "The cohesive energy is relative to free atoms, and not to free molecules.", "An organic compound can lie far above the hull and still keep, since its bonds change only over high barriers.", "The groups are judged by their atoms' distances, and leave out bonds to metals.", "A label such as N1 counts that element's sites, in the structure's order.", "The formation energy is relative to N₂ molecules, H₂ molecules, hcp Cd, graphite, O₂ molecules and orthorhombic S₈.", "Our list of phases has no other structure of this formula, so none was compared.", "In a crystal of molecules, the gap in r²SCAN+rVV10 was typically 35 to 45% narrower than by G₀W₀ in our tests."], "structure": {"cell": {"a": 7.975, "b": 8.375, "c": 10.065, "alpha": 111.55, "beta": 91.29, "gamma": 115.15}, "sites": [["N", "2i", 0.031, 0.7392, 0.0199], ["N", "2i", 0.1218, 0.1111, 0.2533], ["N", "2i", 0.276, 0.0813, 0.8965], ["H", "2i", -0.0097, 0.8163, 0.5548], ["H", "2i", 0.0262, 0.7301, 0.6835], ["H", "2i", 0.0863, 0.3495, 0.9555], ["H", "2i", 0.0513, 0.8806, 0.3154], ["H", "2i", 0.0531, 0.6544, 0.927], ["H", "2i", 0.2412, 0.2389, 0.2841], ["H", "2i", 0.2173, 0.1555, 0.7314], ["H", "2i", 0.2266, 0.7338, 0.1645], ["H", "2i", 0.233, 0.672, 0.3516], ["H", "2i", 0.2365, 0.6329, 0.5801], ["H", "2i", 0.2955, 0.0453, 0.3647], ["H", "2i", 0.3206, 0.9227, 0.1063], ["H", "2i", 0.3207, -0.0003, 0.6782], ["H", "2i", 0.3381, 0.0013, 0.9069], ["H", "2i", 0.3754, 0.2231, 0.9482], ["H", "2i", 0.4353, 0.5849, 0.1818], ["Cd", "1a", 0, 0, 0], ["C", "2i", 0.0242, 0.8545, 0.6723], ["C", "2i", 0.1677, 0.97, 0.2783], ["C", "2i", 0.1972, 0.8377, 0.1402], ["C", "2i", 0.2187, 0.0303, 0.7408], ["C", "2i", 0.3273, 0.5987, 0.509], ["C", "2i", 0.3264, 0.6212, 0.3808], ["C", "2i", 0.4413, 0.5246, 0.548], ["C", "2i", 0.4397, 0.5719, 0.285], ["C", "2i", 0.4457, 0.4978, 0.6797], ["O", "2i", 0.1158, 0.4669, 0.7342], ["O", "2i", 0.3494, 0.5237, 0.9286], ["O", "2i", 0.3971, 0.7818, 0.8515], ["S", "2i", 0.3155, 0.5729, 0.8089]], "relaxed_in": "r²SCAN+rVV10", "before_relaxation": {"source": "a measured one from the Crystallography Open Database", "space_group": "P-1", "cell": {"a": 8.067, "b": 8.891, "c": 9.951, "alpha": 110.73, "beta": 90.73, "gamma": 116.22}, "sites": [["N", "2i", 0.0468, 0.7702, 0.0332], ["N", "2i", 0.1091, 0.1136, 0.2564], ["N", "2i", 0.2806, 0.0756, 0.8989], ["H", "2i", 0.0115, 0.8332, 0.5689], ["H", "2i", 0.0458, 0.7569, 0.6806], ["H", "2i", 0.0569, 0.3082, 0.9471], ["H", "2i", 0.0575, 0.9103, 0.3229], ["H", "2i", 0.0756, 0.7072, 0.9528], ["H", "2i", 0.2138, 0.2247, 0.285], ["H", "2i", 0.2285, 0.1332, 0.7306], ["H", "2i", 0.2314, 0.7879, 0.1841], ["H", "2i", 0.2433, 0.6327, 0.3346], ["H", "2i", 0.2435, 0.6107, 0.5566], ["H", "2i", 0.27, 0.0613, 0.3708], ["H", "2i", 0.3181, 0.9506, 0.1335], ["H", "2i", 0.3279, 0.0106, 0.6938], ["H", "2i", 0.3369, 0.0124, 0.911], ["H", "2i", 0.3619, 0.1958, 0.9462], ["H", "2i", 0.4379, 0.5592, 0.1823], ["Cd", "1a", 0, 0, 0], ["C", "2i", 0.0406, 0.8603, 0.6723], ["C", "2i", 0.161, 0.9894, 0.2908], ["C", "2i", 0.206, 0.8729, 0.1593], ["C", "2i", 0.2319, 0.031, 0.7427], ["C", "2i", 0.3218, 0.5809, 0.4973], ["C", "2i", 0.3218, 0.5943, 0.3646], ["C", "2i", 0.4397, 0.5218, 0.5461], ["C", "2i", 0.4397, 0.5505, 0.2727], ["C", "2i", 0.4428, 0.5049, 0.6836], ["O", "2i", 0.1051, 0.4437, 0.7247], ["O", "2i", 0.3362, 0.5263, 0.9309], ["O", "2i", 0.3623, 0.7542, 0.8415], ["S", "2i", 0.2989, 0.5612, 0.8049]]}}, "values": {"formation_energy_eV_per_atom": -0.321, "energy_above_hull_meV_per_atom": 156, "cohesive_energy_eV_per_atom": 4.43, "band_gap_eV": 2.82, "gap_is_direct": false, "least_direct_gap_eV": 2.86, "density_g_per_cm3": 1.82, "volume_Å3_per_atom": 8.51, "magnetic_order": "none", "covalent_groups_of_non_metals_per_formula_unit": {"C4H13N3": 2, "C10H6O6S2": 1}, "dimensions_of_bonding": 0, "is_polar": false, "nearest_neighbours_Å": {"N–H": 1.01, "H–C": 1.08, "C–C": 1.37, "O–S": 1.46, "N–Cd": 2.38}, "neighbours": {"N1 and N3": "2 H at 1.02 Å (107° apart), 1 C at 1.47 Å and 1 Cd at 2.38 to 2.40 Å (C–N–Cd 103 to 109°)", "N2": "1 H at 1.01 Å, 2 C at 1.47 and 1.48 Å (C–N–C 115°) and 1 Cd at 2.38 Å", "H1, H2, H4, H7, H8, H9, H10, H11, H12, H13 and H16": "1 C at 1.08 to 1.10 Å", "H3, H5 and H15": "1 N at 1.02 Å, facing 1 O at 2.08 to 2.22 Å (N–H···O 159 to 176°)", "H6": "1 N at 1.01 Å", "H14": "1 N at 1.02 Å, facing 1 O at 1.98 Å (N–H···O 158°)", "Cd": "6 N (4 at 2.38 and 2 at 2.40 Å) [CdN₆ octahedron, angles 75 to 105°]", "C1, C2, C3 and C4": "2 H at 1.09 to 1.10 Å (107° apart), 1 N at 1.47 to 1.48 Å and 1 C at 1.52 Å (N–C–C 111 to 112°)", "C5, C6 and C8": "1 H at 1.08 Å and 2 C at 1.37 to 1.42 Å (C–C–C 120 to 121°)", "C7": "3 C (1 at 1.42 and 2 at 1.43 Å)", "C9": "2 C at 1.38 and 1.43 Å (121° apart) and 1 S at 1.78 Å", "O1, O2 and O3": "1 S at 1.46 Å", "S": "3 O at 1.46 Å and 1 C at 1.78 Å"}, "lowest_mixture_of_other_formulas": [{"formula": "NH3·H2O", "space_group": "Pbca", "share_of_atoms": 0.431, "formation_energy_eV_per_atom": -0.675}, {"formula": "C", "share_of_atoms": 0.277}, {"formula": "(NH4)2S", "space_group": "Fm-3m", "share_of_atoms": 0.169, "formation_energy_eV_per_atom": -0.377, "structure_is_from": "OQMD"}, {"formula": "H2O", "space_group": "R-3", "share_of_atoms": 0.092, "formation_energy_eV_per_atom": -1.067, "structure_is_from": "the Materials Project"}, {"formula": "CdS", "space_group": "P6_3mc", "share_of_atoms": 0.031, "formation_energy_eV_per_atom": -0.786, "structure_is_from": "the Materials Project"}], "energy_above_that_mixture_meV_per_atom": 156}, "measured": ["Measured at an unlisted temperature: a = 8.067 Å, b = 8.891 Å, c = 9.951 Å, α = 110.73°, β = 90.73° and γ = 116.22° (Acta Crystallographica E, 2007; COD 2212848). The relaxed volume is 5.7% smaller. In the measured cell, the relaxed fractional coordinates put every atom but H within 0.28 Å of its measured place, and every H within 0.44 Å. A measured place of H is often rough, above all where it was found with X-rays, which hardly see H and put it too near the atom that it is bonded to."], "notes_on_the_results": {"notes": ["DFT reaches this structure both by itself and after a learned potential has taken the relaxation's first steps. No distortion of lower symmetry was looked for, except any that an order of spins or orbitals brings, so the crystal may be unstable against one.", "Its volume ends 6% smaller than in the measured structure from which it began. The calculation leaves out thermal and zero-point expansion.", "The strongest bonds, judged by their lengths, form separate CdC₈N₆H₂₆ and C₁₀H₆O₆S₂ groups, and the shortest contact between those is H–O at 1.98 Å. Between atoms other than H it is N–O at 2.95 Å.", "No moments survive from a start with parallel spins.", "The band gap is indirect, from the zone-boundary point k = (0.5, −0.5, 0.5) to Γ. The least direct gap lies at the zone-boundary point k = (0, 0.5, −0.5). Here k is in the reciprocal axes of the conventional cell."]}, "run_times": {"relaxation_and_ground_state": ["The learned potential PET-MAD, first guess at the structure, which DFT may not use (65 atoms): 50 s on 4 vCPUs (AMD EPYC).", "r²SCAN+rVV10 single point, 2 runs (65 atoms, 3×3×3 k-mesh, spin-polarised): 21 to 52 s each on 16 vCPUs (Intel Xeon).", "r²SCAN+rVV10 relaxation, 5 runs (65 atoms): from 6 s (12 k-points, 2 steps) to 60 s (3×3×3 k-mesh, 13 steps) on 16 vCPUs, summing to 2.2 min.", "r²SCAN+rVV10 single point with band energies, 2 runs (65 atoms, 3×3×3 k-mesh): 27 s (bands at 67 k-points) and 51 s (bands at 94 k-points) on 16 vCPUs (Intel Xeon).", "Together these used 80 vCPU-minutes."]}}